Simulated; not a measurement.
{"formula": "Ti3Pd2Sn3", "space_group": "P-62m", "property": "Bader charges", "method": {"name": "r²SCAN, with Bader's analysis of the density", "program": "our DFT code", "known_error": "In our tests on over 100 crystals, our DFT code's and VASP's mean charges of an element differed by 0.01 e in the median, and by about 0.3 e at most, in perchlorates, where our DFT code's match a calculation with all the electrons."}, "notes": ["A Bader charge is not an oxidation state: in a salt it's usually smaller, and in an alloy it also counts how the atoms share the space.", "Our own script averages the atoms' charges, and gives any maximum of the density on a bond between two like atoms of a non-metal or metalloid to those atoms.", "Electrons between the atoms, as in an electride, count as an atom's unless the density has a maximum there.", "The values leave out spin–orbit coupling."], "caution": "The crystal's structure or ground state is in some doubt; see the notes after the results.", "structure": {"cell": {"a": 7.498, "c": 3.014}, "sites": [["Ti", "3f", 0.3737, 0, 0], ["Pd", "2d", "1/3", "2/3", 0.5], ["Sn", "3g", 0.7373, 0, 0.5]], "relaxed_in": "r²SCAN", "starting_structure": "a calculated one from the Alexandria database"}, "values": {"mean_charges_e": {"Ti": 1.26, "Pd": -1.18, "Sn": -0.47}, "mean_basin_volumes_Å3": {"Ti": 11.4, "Pd": 20.5, "Sn": 23.8}}, "ground_state": {"method": "r²SCAN", "program": "our DFT code", "energy_above_hull_meV_per_atom": 110, "magnetic_order": "antiferromagnetic"}, "notes_on_the_results": {"notes": ["The remaining notes are on the crystal's structure and ground state.", "DFT often gives a metal weak moments that the real one lacks, so this one's may not be real."]}, "run_times": {"this_property": ["Our DFT code, r²SCAN single point with Bader charges (16 atoms, 384 k-points, spin-polarised): 2.2 min on 16 vCPUs (AMD EPYC)."]}}